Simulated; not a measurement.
{"formula": "In2AlCrSe6", "space_group": "C2/c", "property": "band gap and magnetic moments under pressure", "method": {"name": "r²SCAN, from cells of slightly less and more volume with the shape and atoms relaxed, at 0 K", "program": "dft", "known_error": "In our tests of r²SCAN on nine mostly stiff crystals without moments, the gap's dE/d ln V was on average 1.0 eV from the measured one and its dE/dP 7 meV per GPa, though a soft crystal's error per GPa can be many times that, and those tests say nothing of a magnet's slopes."}, "notes": ["The remaining notes are on the crystal's structure and ground state.", "r²SCAN can choose the wrong magnetic order, or give one to a crystal that really has none."], "caution": "Some of these results are doubtful; see the notes after them.", "values": {"gap_slope_with_pressure_meV_per_GPa": 38.1, "gap_slope_with_log_volume_eV": -2.23, "least_direct_gap_slope_with_log_volume_eV": null, "log_moment_slope_with_log_volume": 0.44, "hydrostatic_bulk_modulus_GPa": 58.4}, "structure": {"cell": {"a": 12.681, "b": 11.6, "c": 6.72, "beta": 99.46}, "sites": [["In", "8f", 0.179, 0.0975, 0.2906], ["Al", "4e", 0, 0.7494, 0.25], ["Cr", "4e", 0, 0.4159, 0.25], ["Se", "8f", 0.1055, 0.4165, 0.614], ["Se", "8f", 0.1176, 0.2788, 0.0874], ["Se", "8f", 0.1302, 0.1046, 0.6455]], "relaxed_in": "r²SCAN", "starting_structure": "a calculated one from the Alexandria database"}, "ground_state": {"method": "r²SCAN", "program": "dft", "energy_above_hull_meV_per_atom": 78, "band_gap_eV": 0.85, "magnetic_order": "antiferromagnetic"}, "notes_on_the_results": {"notes": ["With 2% less and more volume (steps of 0.02 in ln V), and the shape and atoms relaxed, in the same magnetic order, the pressure changes by +1.21 and −1.12 GPa, which is a bulk modulus of 58.4 GPa. Each 1% of volume changes a by 0.46%, b by 0.27% and c by 0.28%, and the angles too.", "The r²SCAN gap changes by +46 meV when squeezed and by −43 meV when stretched, so dE/d ln V is −2.23 eV and dE/dP is 38.1 meV per GPa.", "The least direct gap changes by +35 meV when squeezed and by −78 meV when stretched. Those make no single slope. The squeezed side alone gives a dE/d ln V of −1.75 eV and the stretched side −3.89, and neither counts as a result.", "The integral of the spin density's size, which is 0.38 μB per atom, changes by −0.87% when squeezed and by +0.90% when stretched, so d ln m/d ln V is 0.44.", "The remaining notes are on the crystal's structure and ground state.", "Without a U, the gap in r²SCAN of a compound with moments on an open d shell can be several times too narrow."]}, "run_times": {"this_property": ["r²SCAN relaxation in a fixed cell, 7 runs (40 atoms, 54 k-points, spin-polarised): from 2.0 min (3 steps) to 6.3 min (6 steps) on 16 vCPUs (Intel Xeon), summing to 21 min.", "r²SCAN single point with band energies, 3 runs (40 atoms, 54 k-points, bands at 25 k-points, spin-polarised): 40 s to 1.8 min each on 16 vCPUs, summing to 3.1 min.", "Together these used 6.5 vCPU-hours."]}}